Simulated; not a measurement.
{"formula": "TaW2Se2S4", "space_group": "P3m1", "property": "electric field gradients and quadrupole couplings", "method": {"name": "r²SCAN+rVV10", "program": "dft", "known_error": "In our tests on 74 crystals, none a known magnet or with a U, 83 quadrupole couplings lay typically 10% from the measured ones, but small ones can be far off, and in four salts with nearly degenerate d orbitals Fe's Mössbauer splittings were mostly 1.6 to 3 times too large."}, "notes": ["The gradients are for atoms at rest. Vzz is the tensor's principal value of largest size. A coupling is the size of eQVzz/h, for the isotope's tabulated quadrupole moment Q (Stone, IAEA, INDC(NDS)-0833, 2021). A site's number counts its element's sites in the structure's order.", "Spin–orbit coupling is left out, which can move the gradients at and beside Ta and W. In our tests it moved some heavy elements' by next to nothing, and Bi's in Bi₂Se₃ by over half.", "We haven't compared a gradient at W1 and W2 with measurement, so the known error doesn't cover it.", "The gradients are those of the magnetic state, whose order, uneven filling of the orbitals or slight distortion can give a site a gradient or an asymmetry that the structure's symmetry forbids. Where it makes a site's atoms differ, the largest is given. An NQR line leaves out the hyperfine field of that order, which would split it.", "The remaining notes are on the crystal's structure and ground state.", "The magnetic orders were compared without spin–orbit coupling, which is strong on Ta, and can change which is lowest.", "r²SCAN+rVV10 can give a metal moments that are too large, or that the real one lacks, and can choose the wrong order."], "caution": "The crystal's structure or ground state is in some doubt; see the notes after the results.", "values": {"sites": {"Ta": {"Vzz_1e21_V_per_m2": -16.9, "asymmetry": 0.0, "isotope": "181Ta", "quadrupole_coupling_size_MHz": 1295, "highest_NQR_line_MHz": 278}, "W1": {"Vzz_1e21_V_per_m2": -19.1, "asymmetry": 0.0}, "W2": {"Vzz_1e21_V_per_m2": -19.2, "asymmetry": 0.0}, "Se1": {"Vzz_1e21_V_per_m2": -2.82, "asymmetry": 0.0}, "Se2": {"Vzz_1e21_V_per_m2": -2.16, "asymmetry": 0.0}, "S1": {"Vzz_1e21_V_per_m2": -5.56, "asymmetry": 0.0, "Vzz_axis": "along c", "isotope": "33S", "quadrupole_coupling_size_MHz": 9.33, "highest_NQR_line_MHz": 4.67}, "S2": {"Vzz_1e21_V_per_m2": -5.34, "asymmetry": 0.0, "Vzz_axis": "along c", "isotope": "33S", "quadrupole_coupling_size_MHz": 8.96, "highest_NQR_line_MHz": 4.48}, "S3": {"Vzz_1e21_V_per_m2": -5.6, "asymmetry": 0.0, "Vzz_axis": "along c", "isotope": "33S", "quadrupole_coupling_size_MHz": 9.39, "highest_NQR_line_MHz": 4.69}, "S4": {"Vzz_1e21_V_per_m2": -5.56, "asymmetry": 0.0, "Vzz_axis": "along c", "isotope": "33S", "quadrupole_coupling_size_MHz": 9.33, "highest_NQR_line_MHz": 4.67}}}, "structure": {"cell": {"a": 3.258, "c": 19.56}, "sites": [["Ta", "1a", 0, 0, 0], ["W", "1a", 0, 0, 0.3564], ["W", "1b", "1/3", "2/3", 0.6723], ["Se", "1b", "1/3", "2/3", 0.0887], ["Se", "1b", "1/3", "2/3", 0.9114], ["S", "1a", 0, 0, 0.5939], ["S", "1a", 0, 0, 0.7507], ["S", "1b", "1/3", "2/3", 0.2781], ["S", "1b", "1/3", "2/3", 0.4349]], "relaxed_in": "r²SCAN+rVV10", "starting_structure": "a calculated one from the Alexandria database"}, "ground_state": {"method": "r²SCAN+rVV10", "program": "dft", "energy_above_hull_meV_per_atom": 62, "magnetic_order": "ferromagnetic", "kind_of_order_is_decided_in_this_method": false}, "notes_on_the_results": {"notes": ["By Löwdin's projections, S1's p orbital along the axis of Vzz holds 1.56 electrons, and the two across it 1.40 each on average; S3's p orbital along the axis of Vzz holds 1.56 electrons, and the two across it 1.40 each on average; S4's p orbital along the axis of Vzz holds 1.56 electrons, and the two across it 1.40 each on average. These counts move charge from anions to cations, so they compare only between sites with like neighbours, and to about 0.03 electron. In our tests an imbalance of under 0.2 electron followed the gradient poorly.", "At Ta, W1, W2, Se1 and Se2, a coarser mesh of k-points may change the gradient by up to a quarter, or by 0.04 × 10²¹ V/m² where it is small.", "The remaining notes are on the crystal's structure and ground state.", "The magnetic order is undecided, since the lowest states are too close to rank with confidence."]}, "run_times": {"this_property": ["r²SCAN+rVV10 single point with electric field gradients, 2 runs (9 atoms, spin-polarised): 1.9 min (1,452 k-points) and 3.0 min (3,125 k-points) on 16 vCPUs (AMD EPYC).", "r²SCAN+rVV10 single point (9 atoms, 450 k-points, spin-polarised): 43 s on 16 vCPUs (AMD EPYC).", "Together these used 90 vCPU-minutes."]}}